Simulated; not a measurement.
{"material": "MoSeS on MoSe₂", "family": "stacked monolayers of transition-metal dichalcogenides", "design": {"first": "MoSe2", "second": "MoSeS"}, "what": "The band offsets of one monolayer on another. The barrier for an electron is the second sheet's conduction edge less the first's, and for a hole the first's valence edge less the second's. Where a sheet's two faces are of different elements, the one named last faces the other sheet. A polar sheet's free structure may be given either way up. No sheet's stability was tested. Structures are Cartesian, in Å.", "method": "Each free sheet is relaxed in r²SCAN+rVV10 within its structure type, after a rough relaxation in PBEsol. Its band edges against the vacuum are HSE06's, with r²SCAN's shift by spin–orbit coupling. A slightly strained common cell, relaxed in r²SCAN+rVV10, adds the dipole that joining makes. It stands for a twisted or incommensurate stack, on which the spacing and binding depend. The sheets' mixing of states and screening of each other are left out, as are excitons, and an alloy is one ordered cell. All is in VASP, without spin polarisation.", "check_against_measurements": {"summary": "Five measured barriers for electrons, all between dichalcogenides of Mo, W or Pt, were missed by 0.07 eV on average, and the difference between two that share a sheet by 0.13 eV, against 0.29 for predicting no change. Three are differences of excitons' energies that neglect their binding, so are probably too small (Baranowski 2017, Catanzaro 2023, Zhao 2024), one is converted from a valence offset (Li 2021, with Goryca 2019's gaps), and the only one from tunnelling spectra was missed by 0.26 eV (Zhang 2025). No polar sheet, no sheet of Zr, Hf or Pd, and no gap or binding energy was checked.", "properties": {"barrier for electrons": {"bar": "missed, with only five measured junctions and four independent changes, where it asks for six of each (their error in a change was 0.13 eV, against 0.29 for predicting none)", "least_change_taken_as_resolved": "0.3 eV"}}, "failed": {"barrier for holes": "an error in a change of 1.12 eV, against a bar of 0.35 and 1.07 for predicting no change, mostly through three doubtful measurements among nine"}}, "first": {"name": "MoSe2", "formula": "MoSe2", "structure_type": "trigonal prisms, like MoS₂", "edges_against_the_facing_vacuum_eV": {"r2SCAN": {"valence": -5.551, "conduction": -3.987}, "HSE06": {"valence": -5.744, "conduction": -3.84}, "HSE06_with_spin_orbit_shift": {"valence": -5.643, "conduction": -3.849}}, "edges_in_this_cell's_zone": ["K", "K"], "gap_eV": 1.795, "least_direct_gap_eV": 1.795, "vacuum_rise_from_far_to_facing_side_eV": 0.0, "before_relaxing": {"symbols": ["Se", "Mo", "Se"], "cell": [[3.3536, 0.0, 0.0], [-1.6768, 2.904303, 0.0], [0.0, 0.0, 17.349461]], "positions": [[-0.0, 1.936202, 7.0], [0.0, 0.0, 8.674731], [-0.0, 1.936202, 10.349461]]}, "relaxed": {"symbols": ["Se", "Mo", "Se"], "cell": [[3.307754, 0.0, 0.0], [-1.653877, 2.864599, 0.0], [0.0, 0.0, 17.318361]], "positions": [[-0.0, 1.909733, 7.0], [-0.0, 0.0, 8.65918], [-0.0, 1.909733, 10.318361]]}}, "second": {"name": "MoSeS", "formula": "MoSeS", "structure_type": "trigonal prisms, like MoS₂", "edges_against_the_facing_vacuum_eV": {"r2SCAN": {"valence": -6.197, "conduction": -4.538}, "HSE06": {"valence": -6.444, "conduction": -4.41}, "HSE06_with_spin_orbit_shift": {"valence": -6.354, "conduction": -4.416}}, "edges_in_this_cell's_zone": ["K", "K"], "gap_eV": 1.938, "least_direct_gap_eV": 1.938, "vacuum_rise_from_far_to_facing_side_eV": 0.748, "before_relaxing": {"symbols": ["S", "Mo", "Se"], "cell": [[3.1571, 0.0, 0.0], [-1.57855, 2.734129, 0.0], [0.0, 0.0, 17.374148]], "positions": [[-0.0, 1.822753, 7.0], [0.0, 0.0, 8.576602], [-0.0, 1.822753, 10.374148]]}, "relaxed": {"symbols": ["S", "Mo", "Se"], "cell": [[3.239897, 0.0, 0.0], [-1.619949, 2.805833, 0.0], [0.0, 0.0, 17.215508]], "positions": [[-0.0, 1.870555, 7.0], [-0.0, 0.0, 8.522285], [-0.0, 1.870555, 10.215508]]}}, "alignment": "type II, with electrons in MoSeS and holes in MoSe₂, 1.30 eV apart", "barriers_from_first_into_second_eV": {"electron": -0.497, "hole": 0.64}, "stack": {"principal_strains": [[-0.0102, -0.0102], [0.0105, 0.0105]], "spacing_A": 3.462, "rigid_binding_meV_per_A2": 17.43, "rise_of_second_sheet_by_the_dipole_eV": 0.07, "before_relaxing": {"symbols": ["Se", "Mo", "Se", "Se", "Mo", "Se", "Se", "Mo", "Se", "Se", "Mo", "Se", "Se", "Mo", "Se", "Se", "Mo", "Se", "Se", "Mo", "Se", "S", "Mo", "Se", "S", "Mo", "Se", "S", "Mo", "Se", "S", "Mo", "Se", "S", "Mo", "Se", "S", "Mo", "Se", "S", "Mo", "Se"], "cell": [[8.662193, 0.0, 0.0], [4.331096, 7.50168, 0.0], [0.0, 0.0, 23.872869]], "positions": [[8.662193, 5.00112, 7.0], [7.424736, 6.430011, 8.65918], [8.662193, 5.00112, 10.318361], [3.09364, 3.929451, 7.0], [10.518377, 5.358343, 8.65918], [3.09364, 3.929451, 10.318361], [6.187281, 2.857782, 7.0], [4.949824, 4.286674, 8.65918], [6.187281, 2.857782, 10.318361], [9.280921, 1.786114, 7.0], [8.043465, 3.215006, 8.65918], [9.280921, 1.786114, 10.318361], [3.712369, 0.714445, 7.0], [2.474912, 2.143337, 8.65918], [3.712369, 0.714445, 10.318361], [11.137105, 7.144457, 7.0], [5.568552, 1.071669, 8.65918], [11.137105, 7.144457, 10.318361], [5.568553, 6.072788, 7.0], [0.0, 0.0, 8.65918], [5.568553, 6.072788, 10.318361], [8.972193, 5.17112, 13.657361], [10.209649, 6.600011, 15.179646], [8.972193, 5.17112, 16.872869], [8.353465, 1.956115, 13.657361], [9.590921, 3.385006, 15.179646], [8.353465, 1.956115, 16.872869], [5.878552, 4.099452, 13.657361], [7.116008, 5.528343, 15.179646], [5.878552, 4.099452, 16.872869], [5.259824, 0.884446, 13.657361], [6.497281, 2.313337, 15.179646], [5.259824, 0.884446, 16.872869], [2.784912, 3.027783, 13.657361], [4.022368, 4.456674, 15.179646], [2.784912, 3.027783, 16.872869], [6.49728, 7.314457, 13.657361], [3.40364, 1.241669, 15.179646], [6.49728, 7.314457, 16.872869], [12.065833, 6.242789, 13.657361], [0.31, 0.17, 15.179646], [12.065833, 6.242789, 16.872869]]}, "relaxed": {"symbols": ["Se", "Mo", "Se", "Se", "Mo", "Se", "Se", "Mo", "Se", "Se", "Mo", "Se", "Se", "Mo", "Se", "Se", "Mo", "Se", "Se", "Mo", "Se", "S", "Mo", "Se", "S", "Mo", "Se", "S", "Mo", "Se", "S", "Mo", "Se", "S", "Mo", "Se", "S", "Mo", "Se", "S", "Mo", "Se"], "cell": [[8.662193, 0.0, 0.0], [4.331096, 7.50168, 0.0], [0.0, 0.0, 23.998697]], "positions": [[8.662154, 5.001121, 7.001105], [7.42372, 6.430767, 8.671168], [8.659926, 4.99988, 10.335657], [3.09324, 3.929656, 7.0], [10.51857, 5.358953, 8.67067], [3.094644, 3.932041, 10.341787], [6.187646, 2.858179, 7.000076], [4.950533, 4.286725, 8.671371], [6.187476, 2.855253, 10.344546], [9.280739, 1.786439, 7.000046], [8.043255, 3.213738, 8.670448], [9.284433, 1.786189, 10.341616], [3.71239, 0.714039, 7.000125], [2.47574, 2.143782, 8.670896], [3.712712, 0.715052, 10.345553], [11.136921, 7.143952, 7.000153], [5.568107, 1.071512, 8.670857], [11.134687, 7.146154, 10.344312], [5.568982, 6.072828, 7.000233], [-3.6e-05, -0.000384, 8.672109], [5.56825, 6.071631, 10.345465], [8.974734, 5.17268, 13.811435], [10.210613, 6.600554, 15.31692], [8.972617, 5.171144, 16.998583], [8.349077, 1.957529, 13.806702], [9.590711, 3.384797, 15.317287], [8.353731, 1.956365, 16.998465], [5.877305, 4.100768, 13.803342], [7.115763, 5.528652, 15.316626], [5.8786, 4.099303, 16.998504], [5.261603, 0.884946, 13.801627], [6.496681, 2.313875, 15.3173], [5.260386, 0.883907, 16.998362], [2.783909, 3.024398, 13.806336], [4.021912, 4.45636, 15.316497], [2.784215, 3.028261, 16.998697], [6.498461, 7.315468, 13.802245], [3.403978, 1.240919, 15.317197], [6.497219, 7.314535, 16.998168], [12.066746, 6.240163, 13.802424], [0.310054, 0.16985, 15.315529], [12.065573, 6.242732, 16.997476]]}}, "run_times": ["r²SCAN+rVV10 relaxation of a free sheet in VASP, on 10×10 k-points, 2 runs (3 atoms): 259 to 293 s each on 16 vCPUs (AMD EPYC, Intel Xeon).", "r²SCAN and HSE06 bands of a free sheet in VASP, on 18×18 k-points, 2 runs (3 atoms): 258 to 279 s each on 16 vCPUs (Intel Xeon).", "r²SCAN bands of a free sheet with spin–orbit coupling in VASP, on 36×36 k-points, 2 runs (3 atoms): 435 to 449 s each on 16 vCPUs (Intel Xeon).", "r²SCAN+rVV10 search for the stack's spacing in VASP, on 3×3 k-points (42 atoms): 888 s on 16 vCPUs (AMD EPYC).", "r²SCAN+rVV10 relaxation of the stack in VASP, on 3×3 k-points (42 atoms): 1,326 s on 16 vCPUs (Intel Xeon).", "r²SCAN+rVV10 energy and dipole of the stack in VASP, on 3×3 k-points (42 atoms): 337 s on 16 vCPUs (AMD EPYC).", "r²SCAN+rVV10 energy and dipole of the stack's lower sheet in VASP, on 3×3 k-points (21 atoms): 490 s on 16 vCPUs (AMD EPYC).", "r²SCAN+rVV10 energy and dipole of the stack's upper sheet in VASP, on 3×3 k-points (21 atoms): 450 s on 16 vCPUs (AMD EPYC)."]}